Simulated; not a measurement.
{"title": "The residual resistivity of CuAl2 (θ phase) with Hf on sites of Al, 2.9 for each 100 of all its sites, which is 4% of its Al sites", "composition, at.%": {"Cu": 33.3, "Al": 63.8, "Hf": 2.9}, "the perfect crystal": "CuAl2 (θ phase), I4/mcm (140)", "series": ["The residual resistivity of CuAl2 (θ phase) with Hf on sites of Al", "The residual resistivity of CuAl2 (θ phase) with defects, about 3 for each 100 of all the crystal's sites", "The residual resistivity of aluminides with Hf on sites of Al, about 3 for each 100 of all the crystal's sites"], "method": "The Kubo–Greenwood formula, summed by our own script on the levels and velocities of plane-wave PAW DFT in VASP 6.6.1, in r²SCAN, PBEsol and LDA, all on structures that PBEsol relaxed at 400 eV on 2×2×2 k-points. Each method has one self-consistent run on each cell, on 8 other inequivalent k-points, at 400 eV, with a Gaussian smearing of 0.1 eV and the PBE PAW datasets Al, Cu and Hf_pv. The runs have no spin, and no moments were tried. A periodic cell conducts perfectly by itself, so each one's conductivity, as a mean over directions, was summed with an added scattering rate η of 0.1 to 0.5 eV (a Lorentzian's half width), and fitted to 1/(ρ + aη) + cη. The result is the cells' mean ρ, and the extrapolation is our own. The atoms are at rest, so it leaves out phonons, as well as grain boundaries, surfaces, spin–orbit coupling and localisation beyond the cell.", "structures found by": "Three supercells of different shapes each had 70 Cu and 140 Al sites. In each, 6 random Al atoms were replaced by Hf. Each cell was shaken and relaxed on the learned potential PET-MAD, and PBEsol then relaxed its atoms and its cell. The disorder is frozen in, and wasn't annealed. We didn't calculate whether the crystal would hold so much, or would hold it in this form, so a real film may instead have other defects, clusters or a second phase.", "our tests": "We compared about 680 of our results with about 3 defects for each 100 sites, in PBEsol, with the dilute limit by another method and program, which they needn't match exactly. In hosts with ample carriers, about 530 defects with no spin gave a median of 0.99 times that limit, with four fifths between 0.78 and 1.22 times, and all between 0.3 and 2.5. Another 70 weak scatterers, whose limit is under 5 µΩ·cm, gave 0.8 to 2.3 times, and 34 that were run with spin 0.2 to 1.9. In semimetals and other hosts with few carriers, 46 gave 0.1 to 3.3 times. That leaves out the cases that we call unresolved and ten whose guests lay in another place, and no larger amount was compared. The functionals share these errors, so their spread is no bound on them.", "lab check": "This method narrowly passed its lab check on crystals. r²SCAN (or PBEsol, for three with moments) was off by a factor of 1.32 on average, where our limit for passing is 1.35, against the measured residual resistivities of 21 crystals with 2 to 26% of vacancies or solutes. It gave 0.6 to 1.3 times the measured value, but 3.5 times for one nitride whose perfect crystal is unstable. It put in the right order all ten pairs that differ only in amount, and whose measured values differ by over 20%. None had interstitials or exchanged atoms, and none was of NiAl, TiN, Ru, Mo, Rh or Ir.", "doubts": ["Some of these results are doubtful; see the notes after them."], "results": {"r²SCAN": {"the residual resistivity, in µΩ·cm": 28.9, "the same from each cell alone, µΩ·cm": [30.0, 24.4, 32.2], "the same from η of 0.2 to 0.6 eV, µΩ·cm": 30.2, "the same for the perfect crystal, which should give zero, µΩ·cm": 0.8, "states at the Fermi level, per eV and atom": 0.32, "the perfect crystal's states there": 0.29}, "PBEsol": {"the residual resistivity, in µΩ·cm": 28.2, "the same from each cell alone, µΩ·cm": [29.0, 24.0, 31.5], "the same from η of 0.2 to 0.6 eV, µΩ·cm": 29.4, "the same for the perfect crystal, which should give zero, µΩ·cm": 0.7, "states at the Fermi level, per eV and atom": 0.34, "the perfect crystal's states there": 0.31}, "LDA": {"the residual resistivity, in µΩ·cm": 28.1, "the same from each cell alone, µΩ·cm": [28.8, 24.1, 31.4], "the same from η of 0.2 to 0.6 eV, µΩ·cm": 29.3, "the same for the perfect crystal, which should give zero, µΩ·cm": 0.7, "states at the Fermi level, per eV and atom": 0.34, "the perfect crystal's states there": 0.31}}, "the methods' range, as % of their mean": 3, "the resistivity over the number of defects for each 100 of all the sites, µΩ·cm": {"r²SCAN": 10, "PBEsol": 9.9, "LDA": 9.8}, "each element's rough share of the states at the Fermi level within the atoms' spheres, in r²SCAN, %": {"Cu": 49, "Al": 38, "Hf": 13}, "the relaxed cells, in PBEsol": {"density, g/cm³": 4.95, "the perfect crystal's density, g/cm³": 4.49, "swelling over the perfect crystal with as many sites, % by volume (unsure by 0.5 points or more)": 0.8, "the largest principal strain of any cell against the perfect crystal, at equal volumes, % (unsure by up to 2 points)": 0.7, "rms move of the atoms from their sites, Å": 0.13, "shortest and typical distance from an atom of the first element to the nearest of the second, Å": {"Hf–Hf": [3.52, 5.19], "Hf–Cu": [2.64, 2.71], "Hf–Al": [2.73, 2.79], "Cu–Cu": [2.37, 2.42], "Cu–Al": [2.45, 2.51], "Al–Al": [2.62, 2.7]}}, "the first cell": {"vectors, Å": [[-11.976, -5.959, 4.807], [-6.058, 12.031, -4.84], [-3.001, -9.028, -12.144]], "atoms, Å": [["Al", -15.98, -6.92, -7.34], ["Al", -16.0, -5.04, -9.73], ["Al", -17.11, -3.91, -7.27], ["Al", -14.12, 0.9, -12.13], ["Al", -13.0, -3.94, -9.75], ["Al", -12.92, -2.13, -12.1], ["Al", -14.14, -0.98, -9.73], ["Al", -5.06, -8.05, -9.7], ["Al", -10.06, -1.06, -12.14], ["Al", -10.12, 0.89, -14.53], ["Al", -11.16, 2.05, -12.1], ["Al", -14.09, -5.0, -7.3], ["Al", -12.94, -9.9, -4.94], ["Al", -12.89, -7.96, -7.32], ["Al", -14.04, -6.87, -4.91], ["Al", -11.09, -2.02, -9.7], ["Al", -9.99, -5.05, -9.7], ["Al", -11.08, -3.93, -7.31], ["Al", -8.22, 0.9, -11.98], ["Al", -6.91, -3.92, -9.72], ["Al", -6.96, -2.08, -12.08], ["Al", -8.14, -0.89, -9.74], ["Al", -7.89, -4.84, -7.29], ["Al", -13.01, 2.04, -9.7], ["Al", -6.98, -8.06, -7.3], ["Al", -8.05, -6.98, -4.88], ["Al", -5.04, -2.01, -9.73], ["Al", -3.95, -6.86, -7.3], ["Al", -3.97, -4.99, -9.69], ["Al", -11.03, -8.02, -4.89], ["Al", -16.09, -0.98, -7.43], ["Al", -16.04, 0.91, -9.74], ["Al", -17.1, 2.1, -7.38], ["Al", -14.14, 0.94, -7.29], ["Al", -12.99, -3.91, -4.87], ["Al", -13.02, -2.04, -7.32], ["Al", -14.09, -0.92, -4.89], ["Al", -11.12, 3.98, -9.71], ["Al", -10.02, -0.88, -7.29], ["Al", -10.05, 1.02, -9.71], ["Al", -11.11, 2.09, -7.32], ["Al", -2.05, -4.91, -7.23], ["Al", -7.03, 2.1, -9.73], ["Al", -7.04, 3.99, -12.09], ["Al", -8.08, 5.16, -9.7], ["Al", -11.09, -1.99, -4.85], ["Al", -9.88, -6.89, -2.56], ["Al", -9.94, -5.02, -4.9], ["Al", -11.02, -3.89, -2.48], ["Al", -8.1, 1.03, -7.3], ["Al", -6.9, -3.88, -4.86], ["Al", -7.2, -1.8, -7.27], ["Al", -8.1, -0.85, -4.81], ["Al", -17.05, -1.97, -4.91], ["Al", -3.97, -0.91, -7.32], ["Al", -15.98, -5.0, -4.9], ["Al", -5.07, 2.08, -7.3], ["Al", -5.01, -1.99, -4.87], ["Al", -9.95, 5.14, -7.31], ["Al", -3.89, -4.94, -4.88], ["Al", -5.0, -3.93, -2.42], ["Al", -14.02, -4.99, -2.45], ["Al", -12.88, -7.97, -2.53], ["Al", -13.96, -6.87, -0.04], ["Al", -10.62, -7.61, -0.03], ["Al", -15.96, -0.92, -2.5], ["Al", -15.96, 0.98, -4.92], ["Al", -17.06, 2.09, -2.44], ["Al", -7.99, -5.01, -2.48], ["Al", -13.03, 2.05, -4.9], ["Al", -13.0, 4.0, -7.34], ["Al", -14.03, 5.09, -4.9], ["Al", -14.09, 1.0, -2.45], ["Al", -12.93, -3.9, -0.05], ["Al", -12.96, -2.01, -2.47], ["Al", -14.06, -0.9, -0.03], ["Al", -11.13, 3.94, -4.97], ["Al", -9.98, -0.93, -2.47], ["Al", -10.03, 0.99, -4.91], ["Al", -11.1, 2.05, -2.45], ["Al", -8.01, 7.07, -7.36], ["Al", -7.0, 2.09, -4.92], ["Al", -7.0, 4.01, -7.32], ["Al", -8.0, 5.01, -4.81], ["Al", -11.01, -1.98, -0.05], ["Al", -15.91, 5.19, -2.35], ["Al", -9.9, -4.95, -0.04], ["Al", -11.0, -3.87, 2.41], ["Al", -8.07, 0.95, -2.45], ["Al", -6.92, -3.94, -0.04], ["Al", -6.94, -2.03, -2.47], ["Al", -8.04, -0.92, -0.04], ["Al", -5.03, 3.96, -4.9], ["Al", -3.95, -1.0, -2.43], ["Al", -3.91, 0.91, -4.98], ["Al", -4.62, 1.64, -2.41], ["Al", -1.98, 0.94, -2.42], ["Al", -7.07, 7.96, -4.82], ["Al", -6.99, 9.98, -7.23], ["Al", -2.04, -1.0, 0.03], ["Al", -14.01, 7.08, -2.43], ["Al", -13.02, 2.06, -0.02], ["Al", -13.0, 4.0, -2.43], ["Al", -17.09, -3.92, -12.19], ["Al", -5.0, -2.03, 0.01], ["Al", -10.28, 4.74, -2.48], ["Al", -9.93, 6.94, -4.88], ["Al", -11.07, 8.06, -2.41], ["Al", -14.12, -5.1, -12.11], ["Al", -12.92, -9.9, -9.79], ["Al", -9.98, 0.98, -0.01], ["Al", -14.06, -6.92, -9.74], ["Al", -6.98, 2.05, 0.0], ["Al", -10.97, -4.05, -12.18], ["Al", -17.17, 3.93, -0.13], ["Al", -3.91, 5.06, -2.42], ["Al", -15.97, 1.0, -0.07], ["Al", -8.17, -1.06, -14.57], ["Al", -11.01, -7.99, -9.72], ["Al", -16.06, -1.01, -12.07], ["Al", -9.9, -11.08, -9.76], ["Al", -11.01, -9.9, -7.31], ["Al", -8.05, -5.09, -12.08], ["Al", -6.96, -10.01, -9.71], ["Al", -3.89, 0.89, 0.11], ["Al", -8.09, -6.96, -9.71], ["Al", -17.02, -8.0, -9.73], ["Al", -3.94, -6.99, -12.1], ["Al", -12.92, -1.99, 2.39], ["Al", -5.01, -3.98, -12.14], ["Al", -14.03, -10.99, -7.35], ["Al", -7.48, 1.58, -14.52], ["Al", -18.99, -1.96, -12.22], ["Al", -14.1, -12.88, -4.93], ["Cu", -18.07, -6.0, -8.51], ["Cu", -6.06, 0.01, -10.91], ["Cu", -15.03, -3.03, -10.95], ["Cu", -15.07, -3.0, -8.52], ["Cu", -12.08, -0.02, -13.3], ["Cu", -12.08, -0.02, -10.9], ["Cu", -14.95, -8.92, -6.16], ["Cu", -14.93, -8.88, -3.74], ["Cu", -12.06, -5.93, -8.53], ["Cu", -12.06, -5.91, -6.07], ["Cu", -8.99, -3.03, -10.86], ["Cu", -9.07, -2.92, -8.49], ["Cu", -8.97, -9.1, -6.08], ["Cu", -15.05, 3.0, -8.51], ["Cu", -6.01, -6.03, -8.52], ["Cu", -5.99, -6.01, -6.06], ["Cu", -18.14, 0.07, -8.55], ["Cu", -18.03, 0.07, -6.13], ["Cu", -15.04, -2.96, -6.1], ["Cu", -15.0, -2.97, -3.68], ["Cu", -12.08, 0.02, -8.49], ["Cu", -12.07, 0.01, -6.09], ["Cu", -9.09, 3.1, -10.93], ["Cu", -9.05, 3.08, -8.52], ["Cu", -11.98, -5.93, -3.66], ["Cu", -11.94, -5.91, -1.26], ["Cu", -9.08, -2.92, -6.06], ["Cu", -8.98, -2.97, -3.69], ["Cu", -6.05, 0.06, -8.51], ["Cu", -6.04, 0.07, -6.08], ["Cu", -5.96, -5.97, -3.67], ["Cu", -12.02, 6.04, -6.09], ["Cu", -2.93, -2.87, -6.08], ["Cu", -2.97, -2.93, -3.64], ["Cu", -6.0, 6.01, -8.51], ["Cu", -6.03, 5.99, -6.09], ["Cu", -15.03, 3.04, -6.1], ["Cu", -15.01, 3.05, -3.66], ["Cu", -15.0, -2.94, -1.26], ["Cu", -2.97, 3.0, -3.65], ["Cu", -12.05, 0.05, -3.66], ["Cu", -12.03, 0.03, -1.24], ["Cu", -9.06, 3.06, -6.1], ["Cu", -9.04, 2.98, -3.68], ["Cu", -11.95, -5.91, 1.19], ["Cu", -11.96, -5.96, 3.61], ["Cu", -8.97, -2.96, -1.27], ["Cu", -8.96, -2.96, 1.15], ["Cu", -6.01, 0.03, -3.68], ["Cu", -6.0, -0.02, -1.23], ["Cu", -9.05, 9.03, -6.04], ["Cu", -9.08, 9.01, -3.61], ["Cu", -15.04, 3.07, -1.24], ["Cu", -18.06, -6.0, -10.96], ["Cu", -12.05, 6.04, -3.68], ["Cu", -12.01, 6.03, -1.22], ["Cu", -12.01, 0.04, 1.17], ["Cu", -14.95, -8.95, -8.56], ["Cu", -9.03, 2.99, -1.24], ["Cu", -12.04, -6.0, -10.96], ["Cu", -5.96, 5.96, -3.65], ["Cu", -8.94, -3.07, -13.31], ["Cu", -11.95, -11.92, -8.56], ["Cu", -12.01, -11.95, -6.14], ["Cu", -9.0, -9.01, -10.96], ["Cu", -8.96, -9.07, -8.54], ["Cu", -2.96, 3.0, -1.19], ["Cu", -6.02, -6.02, -10.93], ["Cu", -9.06, 2.98, -15.76], ["Cu", -9.12, 3.02, -13.32], ["Hf", -17.51, -2.38, -9.76], ["Hf", -9.82, -6.82, -7.28], ["Hf", -5.17, -3.74, -7.28], ["Hf", -18.62, 2.45, -4.9], ["Hf", -8.27, 6.68, -2.41], ["Hf", -6.58, 3.59, -2.46]]}, "notes_on_the_results": {"doubts": ["In the relaxation up to 3 of a cell's atoms on sites moved by over 0.6 Å, so many of its defects may have changed their form, and the name says only how they began."]}, "run_times": ["relaxations with the learned potential PET-MAD, and not DFT, 4 runs (210 atoms): 43 to 64 s each on 4 vCPUs (AMD EPYC).", "PBEsol relaxation, in VASP, 8 runs (210 atoms): 405 to 5,652 s each on 32 vCPUs (AMD EPYC, Intel Xeon).", "r²SCAN single point with optical matrix elements, in VASP, 6 runs (210 atoms): 1,344 to 3,938 s each on 32 vCPUs (AMD EPYC, Intel Xeon).", "PBEsol single point with optical matrix elements, in VASP, 6 runs (210 atoms): 1,406 to 2,001 s each on 32 vCPUs (AMD EPYC, Intel Xeon).", "LDA single point with optical matrix elements, in VASP, 6 runs (210 atoms): 1,351 to 2,106 s each on 32 vCPUs (AMD EPYC)."]}